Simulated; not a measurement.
{"formula": "ScS", "space_group": "Fm-3m", "property": "plasma frequency and Fermi velocity", "method": {"name": "r²SCAN", "program": "The DFT code and BoltzTraP2 26.3.1", "known_error": "In our tests on 28 metals, its plasma frequencies missed the measured ones by 13% in the median and were mostly too high, most of all in the magnets Fe and FeSn, at 1.7 and 2.6 times the measured."}, "notes": ["BoltzTraP2 interpolated the bands from 195 irreducible k-points. The sums over the Fermi surface are at 300 K, without spin–orbit coupling. The plasma frequency is Drude's, unscreened. All electrons are taken to have one mean free path λ, which isn't calculated. Correlations that make electrons heavier are left out.", "The remaining notes are on the crystal's structure and ground state.", "A real form can lie above another if it is made at high pressure or temperature. DFT can also misrank two forms, as r²SCAN puts rutile above anatase, and hcp Co above bcc."], "caution": "The crystal's structure or ground state is in some doubt; see the notes after the results.", "structure": {"cell": {"a": 5.209}, "sites": [["Sc", "4a", 0, 0, 0], ["S", "4b", 0.5, 0.5, 0.5]], "relaxed_in": "r²SCAN", "starting_structure": "a calculated one from the Materials Project"}, "values": {"plasma_frequency_eV": 6.71, "rms_fermi_velocity_1e5_m_per_s": 7.66, "resistivity_times_mean_free_path_1e-16_ohm_m2": 8.6}, "ground_state": {"method": "r²SCAN", "program": "dft", "energy_above_hull_meV_per_atom": 16, "magnetic_order": "none"}, "notes_on_the_results": {"notes": ["The remaining notes are on the crystal's structure and ground state.", "The crystal lies 16 meV per atom above another structure of this formula, one built by analogy with a form of ScTe, in space group P6_3/mmc."]}, "run_times": {"this_property": ["r²SCAN single point with band energies, 3 runs (2 atoms, 11×11×11 k-mesh): from 1 s (bands at 73 k-points) to 2 s (bands at 320 k-points) on 4 vCPUs (AMD EPYC), summing to 5 s.", "BoltzTraP2, band interpolation and Boltzmann transport, 2 runs (2 atoms, 5 bands): 8 s (195 irreducible k-points) and 9 s (73 irreducible k-points) on 4 vCPUs (AMD EPYC).", "Together these used 88 vCPU-seconds."]}}